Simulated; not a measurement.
{"material": "amorphous SiO₂/largely crystalline HfO₂ with an oxide layer of 75% Po and 25% Lu", "family": "dipole layers between amorphous silica and largely crystalline hafnia", "design": {"dopant": "Lu", "codopant": "Po", "share": 75}, "added_cations_1e14_per_cm2": {"Lu": 1.81, "Po": 5.44}, "method": "Learned potentials made this structure. NEP89 quenched the two films, and PET-MAD relaxed them, and then, with every mass set to 25 u, melted the middle of the stack at 5000 K, held it at 3200 K for 4.5 ps, cooled it to 1400 K in 9 ps and then to 100 K, and relaxed it. r²SCAN at 500 eV (PAW, Γ point, dipole correction) then relaxed it for up to 12 steps, towards 0.12 eV/Å. Atoms tagged 0 stayed where the potentials put them, and those tagged 2 moved as one body. The undoped stacks' and crystalline oxides' values were calculated beforehand in the DFT code, with the same PAW files. A threshold shift is the vacuum step of a blank, which is the same stack with a layer of HfO₂, less this stack's.", "check_against_measurements": "This method missed its check: for six elements, differences between mean shifts were 0.32 V off, where 0.25 was allowed and predicting no change gives 0.44. That supports a large change's direction, and not its size. The other quantities are unchecked. No measured shift was compared for Lu. No measured shift was compared for Po.", "limits": "There is no silicon channel, gate metal or fixed charge, and the layer was put at the interface by hand. The potentials have no explicit long-range electrostatics. PET-MAD's energies favour large dipoles more than r²SCAN's do, so it probably exaggerates differences between layers. The slab's free faces can set its gap. The melt's height is fixed by an assumed volume for each oxide, which the added thickness mostly repeats.", "note": "This is one small glass. Its step scatters from glass to glass by 0.6 to 1.2 V, depending on the layer, so only the mean of many is a prediction. A state's shares are as the DFT code divides it among the atoms, and another division would give other shares.", "zero_of_the_shifts": "The blank only adds HfO₂ to HfO₂, which should shift nothing, yet its vacuum step lies 0.26 ± 0.05 V from that of the stack with no layer, for an unknown cause. So the zero of these shifts is unsure by about that much, and those from the blank were mostly more negative than the measured ones.", "threshold_shift_of_all_cells_V": {"mean": -0.796, "standard_error": 0.071, "cells": 125, "mean_from_the_stack_with_no_layer": -0.527}, "r2SCAN": {"vacuum_step_hafnia_less_silica_eV": 0.029, "slab_gap_eV": 2.323, "highest_filled_state_shares": {"O": 0.95, "Si": 0.0, "Hf": 0.05, "Po": 0.0, "Lu": 0.0}, "lowest_empty_state_shares": {"O": 0.48, "Si": 0.01, "Hf": 0.04, "Po": 0.46, "Lu": 0.01}, "threshold_shift_V": -1.725, "largest_force_left_eV_per_angstrom": 0.37, "dopants": {"Lu": {"effective_coordination_number": 4.51, "oxygen_bond_angstrom": 2.164, "share_of_its_oxygens_on_Si": 0.7, "share_of_its_oxygens_on_Hf": 0.1}, "Po": {"effective_coordination_number": 3.57, "oxygen_bond_angstrom": 2.077, "share_of_its_oxygens_on_Si": 0.3, "share_of_its_oxygens_on_Hf": 0.7}}, "Si_O_Si_bridges": 41, "oxygens_on_one_Si": 15, "O_O_bonds": 0}, "structure_from_the_learned_potentials": {"cell_angstrom": [10.5, 10.5, 30.0], "elements": "O O O O O Si Si O O O O O O O Si O O Si O O O Si Si Si Si O O Si O O O Si O Si O O O O O O O Si O O O Si O Si O O Si Si O O Si O Si O O Si Si O O O Si O Si O O Si O Si O O O O Hf Hf O Hf Hf O O O O O O O O Hf O O Hf Hf O Hf O Hf Hf O O O Hf O Hf Hf O Hf O Hf O O O O Hf O Hf Hf O Hf O Hf O Hf O O O O O O O O O O O O O O O Hf Hf Hf O O O O Po O O O O Po O Po O Po Lu Lu O O O O Po O Po O O", "tags": "00010000110000011110000101110100111110010010011010111110110100111001111021121221221111122221212221111121122211212212122211121112221211222121211211111111111111111111111", "positions_angstrom": [[8.595, 2.858, 5.384], [7.49, 2.323, 7.694], [4.572, 2.184, 7.978], [5.372, 8.422, 15.112], [8.938, 7.068, 8.635], [7.246, 3.088, 6.285], [4.482, 1.883, 6.389], [7.182, 4.684, 6.567], [7.815, 3.702, 12.224], [4.867, 10.34, 9.575], [0.291, 10.341, 8.048], [3.583, 8.041, 5.932], [9.866, 8.601, 6.342], [5.073, 6.066, 6.496], [10.054, 2.414, 5.986], [10.173, 4.632, 11.632], [2.118, 5.514, 12.182], [4.481, 1.46, 9.421], [2.865, 1.116, 9.573], [5.875, 2.416, 5.705], [7.478, 7.368, 6.533], [3.532, 6.531, 6.536], [8.811, 2.454, 8.616], [5.249, 7.097, 14.068], [6.568, 6.095, 7.07], [8.701, 3.687, 9.642], [2.521, 9.375, 10.877], [0.173, 5.382, 17.367], [2.935, 6.519, 8.056], [3.462, 4.81, 10.049], [10.207, 0.818, 5.648], [3.209, 9.513, 6.519], [4.457, 4.255, 12.573], [9.738, 8.608, 11.713], [10.372, 9.786, 12.512], [1.7, 4.969, 16.812], [9.047, 1.153, 9.565], [2.65, 5.409, 5.722], [6.499, 6.269, 8.691], [5.285, 1.986, 10.751], [4.184, 0.282, 6.144], [2.167, 3.931, 6.263], [1.041, 5.792, 9.776], [8.343, 9.506, 8.161], [10.048, 2.59, 7.596], [7.64, 6.871, 9.626], [5.948, 1.716, 13.328], [9.527, 10.202, 9.058], [8.059, 5.911, 10.835], [0.786, 3.398, 5.56], [3.211, 4.353, 11.604], [2.691, 10.013, 12.392], [9.754, 9.154, 10.211], [2.37, 9.045, 13.65], [0.738, 5.858, 11.37], [2.064, 4.099, 7.897], [3.241, 10.01, 9.551], [3.802, 6.488, 14.337], [1.741, 9.798, 5.924], [8.62, 4.42, 11.079], [8.673, 8.107, 7.366], [3.147, 9.31, 8.122], [0.122, 7.277, 11.682], [5.633, 7.825, 12.614], [6.791, 8.613, 11.8], [3.262, 2.797, 5.858], [2.335, 5.307, 8.968], [6.904, 8.159, 10.259], [4.196, 0.08, 12.398], [5.526, 0.911, 11.998], [8.28, 8.273, 12.385], [0.245, 10.005, 6.458], [4.001, 2.85, 24.55], [5.236, 2.994, 20.888], [4.183, 3.882, 18.714], [1.559, 2.85, 24.61], [9.659, 0.857, 20.412], [2.709, 4.599, 24.185], [9.209, 8.099, 22.596], [1.853, 0.005, 18.131], [0.12, 6.348, 23.086], [9.25, 9.854, 24.546], [2.566, 6.787, 20.645], [2.619, 9.215, 19.701], [0.07, 6.104, 18.819], [6.011, 0.342, 16.16], [5.058, 9.905, 20.974], [9.249, 2.854, 24.548], [6.808, 2.851, 24.603], [2.708, 1.099, 24.184], [6.488, 1.102, 22.785], [10.453, 1.072, 18.522], [7.955, 4.601, 24.177], [9.986, 4.586, 20.291], [1.559, 9.848, 24.609], [0.122, 2.851, 23.08], [9.211, 1.107, 22.592], [0.569, 9.965, 14.359], [4.35, 1.198, 20.42], [8.06, 0.066, 19.631], [5.685, 8.652, 18.826], [0.044, 3.774, 18.262], [2.708, 8.098, 24.186], [9.924, 1.174, 14.371], [9.635, 8.935, 17.004], [5.37, 6.352, 23.076], [6.484, 4.602, 22.786], [7.955, 8.1, 24.178], [0.858, 10.003, 16.322], [3.677, 5.065, 20.398], [3.961, 1.102, 22.598], [10.36, 2.704, 20.952], [6.808, 6.352, 24.602], [4.001, 9.854, 24.556], [6.837, 10.288, 18.155], [3.96, 8.105, 22.599], [0.924, 7.882, 20.186], [7.958, 1.102, 24.176], [1.237, 1.1, 22.794], [0.124, 9.849, 23.079], [5.185, 6.363, 20.996], [6.481, 3.489, 19.104], [2.272, 3.023, 11.493], [5.371, 2.851, 23.077], [6.374, 5.953, 14.371], [8.072, 4.131, 20.031], [2.633, 1.479, 19.49], [1.235, 4.602, 22.799], [1.561, 6.349, 24.616], [4.004, 6.352, 24.552], [5.632, 1.299, 18.886], [6.809, 9.852, 24.604], [9.476, 4.76, 16.316], [7.784, 2.416, 17.975], [9.206, 4.607, 22.593], [3.957, 4.605, 22.596], [9.25, 6.35, 24.557], [10.383, 6.405, 21.096], [1.236, 8.095, 22.797], [4.219, 8.107, 20.351], [5.37, 9.852, 23.08], [2.33, 3.276, 18.247], [10.341, 6.963, 16.547], [6.486, 8.102, 22.787], [2.239, 1.727, 17.01], [0.167, 9.755, 20.954], [9.111, 6.464, 14.944], [9.54, 8.696, 14.913], [4.092, 6.626, 18.724], [1.829, 0.788, 13.034], [7.649, 2.673, 15.114], [4.235, 10.133, 15.417], [6.555, 5.228, 18.088], [9.515, 2.388, 16.97], [1.884, 4.243, 20.002], [7.73, 0.751, 14.65], [6.292, 3.894, 13.585], [2.098, 5.361, 14.659], [1.451, 3.397, 14.196], [6.654, 10.241, 11.825], [8.503, 0.252, 16.652], [0.403, 8.849, 18.505], [5.704, 6.973, 17.531], [0.275, 6.115, 13.984], [0.659, 2.477, 12.678], [3.532, 9.613, 17.179], [7.743, 8.398, 17.399]]}, "structure_after_r2SCAN": {"cell_angstrom": [10.5, 10.5, 30.0], "elements": "O O O O O Si Si O O O O O O O Si O O Si O O O Si Si Si Si O O Si O O O Si O Si O O O O O O O Si O O O Si O Si O O Si Si O O Si O Si O O Si Si O O O Si O Si O O Si O Si O O O O Hf Hf O Hf Hf O O O O O O O O Hf O O Hf Hf O Hf O Hf Hf O O O Hf O Hf Hf O Hf O Hf O O O O Hf O Hf Hf O Hf O Hf O Hf O O O O O O O O O O O O O O O Hf Hf Hf O O O O Po O O O O Po O Po O Po Lu Lu O O O O Po O Po O O", "tags": "00010000110000011110000101110100111110010010011010111110110100111001111021121221221111122221212221111121122211212212122211121112221211222121211211111111111111111111111", "positions_angstrom": [[8.595, 2.858, 5.384], [7.49, 2.323, 7.694], [4.572, 2.184, 7.978], [5.656, 8.476, 15.323], [8.938, 7.068, 8.635], [7.246, 3.088, 6.285], [4.482, 1.883, 6.389], [7.182, 4.684, 6.567], [7.968, 3.641, 12.194], [4.968, 10.328, 9.489], [0.291, 10.341, 8.048], [3.583, 8.041, 5.932], [9.866, 8.601, 6.342], [5.073, 6.066, 6.496], [10.054, 2.414, 5.986], [10.266, 4.695, 11.688], [2.237, 5.622, 12.178], [4.581, 1.448, 9.426], [2.969, 1.106, 9.649], [5.875, 2.416, 5.705], [7.478, 7.368, 6.533], [3.532, 6.531, 6.536], [8.811, 2.454, 8.616], [5.528, 7.199, 14.193], [6.568, 6.095, 7.07], [8.811, 3.71, 9.624], [2.709, 9.384, 10.952], [0.46, 5.739, 17.47], [2.935, 6.519, 8.056], [3.519, 4.895, 10.016], [10.207, 0.818, 5.648], [3.209, 9.513, 6.519], [4.69, 4.461, 12.486], [9.919, 8.7, 11.784], [10.679, 9.765, 12.637], [2.039, 5.457, 16.922], [9.018, 1.15, 9.546], [2.65, 5.409, 5.722], [6.499, 6.269, 8.691], [5.432, 1.988, 10.716], [4.184, 0.282, 6.144], [2.167, 3.931, 6.263], [1.047, 5.766, 9.778], [8.343, 9.506, 8.161], [10.048, 2.59, 7.596], [7.653, 6.853, 9.645], [6.098, 1.808, 13.368], [9.527, 10.202, 9.058], [8.101, 5.885, 10.839], [0.786, 3.398, 5.56], [3.384, 4.495, 11.596], [2.905, 10.094, 12.445], [9.796, 9.279, 10.298], [2.65, 9.212, 13.786], [0.831, 5.91, 11.38], [2.064, 4.099, 7.897], [3.343, 9.997, 9.564], [4.076, 6.586, 14.401], [1.741, 9.798, 5.924], [8.74, 4.424, 11.072], [8.673, 8.107, 7.366], [3.147, 9.31, 8.122], [0.228, 7.341, 11.604], [5.842, 8.007, 12.773], [6.982, 8.71, 11.869], [3.262, 2.797, 5.858], [2.335, 5.307, 8.968], [7.0, 8.147, 10.356], [4.415, 0.131, 12.404], [5.726, 1.001, 12.028], [8.467, 8.38, 12.479], [0.245, 10.005, 6.458], [4.658, 3.675, 24.688], [5.831, 3.682, 21.005], [4.657, 4.553, 18.848], [2.216, 3.674, 24.748], [10.122, 1.755, 20.639], [3.366, 5.423, 24.323], [9.866, 8.923, 22.734], [2.355, 0.63, 18.245], [0.777, 7.173, 23.224], [9.907, 10.678, 24.684], [3.234, 7.617, 20.839], [3.278, 10.074, 19.915], [-0.112, 6.448, 18.807], [6.449, 0.549, 16.243], [5.698, 10.705, 21.119], [9.906, 3.678, 24.686], [7.465, 3.676, 24.741], [3.365, 1.923, 24.322], [7.146, 1.926, 22.923], [10.88, 1.488, 18.675], [8.612, 5.425, 24.315], [10.57, 5.304, 20.48], [2.216, 10.672, 24.747], [0.779, 3.675, 23.218], [9.868, 1.932, 22.73], [0.871, 10.163, 14.482], [4.846, 1.921, 20.581], [8.523, 0.809, 19.947], [6.208, 9.425, 18.916], [0.536, 4.165, 18.37], [3.365, 8.922, 24.324], [10.276, 1.402, 14.412], [10.221, 9.235, 17.297], [6.027, 7.176, 23.214], [7.141, 5.426, 22.924], [8.612, 8.924, 24.316], [1.245, 10.43, 16.44], [4.27, 5.871, 20.473], [4.618, 1.926, 22.736], [11.169, 3.459, 21.104], [7.465, 7.176, 24.74], [4.658, 10.678, 24.694], [7.43, 11.04, 18.393], [4.617, 8.929, 22.737], [1.638, 8.852, 20.615], [8.615, 1.926, 24.314], [1.894, 1.924, 22.932], [0.781, 10.673, 23.217], [5.82, 7.147, 21.129], [7.128, 3.976, 19.296], [2.514, 3.122, 11.572], [6.028, 3.675, 23.215], [6.676, 6.067, 14.407], [8.766, 4.212, 20.304], [3.145, 2.185, 19.563], [1.892, 5.426, 22.937], [2.218, 7.173, 24.754], [4.661, 7.176, 24.69], [6.116, 1.98, 18.997], [7.466, 10.676, 24.742], [9.858, 5.115, 16.35], [8.305, 2.808, 18.003], [9.863, 5.431, 22.731], [4.614, 5.429, 22.734], [9.907, 7.175, 24.695], [11.123, 7.188, 21.136], [1.894, 8.92, 22.935], [4.89, 8.89, 20.51], [6.027, 10.676, 23.218], [2.812, 3.94, 18.426], [10.808, 7.344, 16.596], [7.143, 8.926, 22.925], [2.416, 2.372, 17.161], [0.764, 10.714, 21.106], [9.41, 6.845, 15.129], [9.802, 9.056, 15.152], [4.736, 7.324, 18.901], [2.065, 0.918, 13.036], [7.891, 2.952, 15.11], [4.72, 10.315, 15.431], [7.227, 5.819, 18.532], [10.156, 2.702, 17.132], [2.368, 5.16, 20.005], [8.136, 1.038, 14.84], [6.491, 3.987, 13.586], [2.267, 5.631, 14.723], [1.699, 3.623, 14.26], [6.863, 10.338, 11.819], [8.996, 0.645, 16.79], [1.072, 9.309, 18.757], [6.465, 7.56, 17.851], [0.429, 6.43, 14.006], [0.929, 2.64, 12.767], [3.912, 10.199, 17.197], [8.368, 8.845, 17.833]]}, "run_times": ["melt and quench of 2 cells with the learned potential PET-MAD, 64 runs (167 atoms): 2,198 to 5,566 s each on 4 vCPUs (AMD EPYC, Intel Xeon).", "r²SCAN relaxation, 126 runs (167 atoms): 464 to 2,508 s each on 16 vCPUs (AMD EPYC, Intel Xeon).", "HSE06 single point, 4 runs (167 atoms): 649 to 1,400 s each on 16 vCPUs (AMD EPYC, Intel Xeon)."]}